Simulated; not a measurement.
{"formula": "SrZrO3", "space_group": "Pnma", "property": "vacancy", "of": {"defect": "Zr vacancy", "charge": 0}, "method": {"name": "r²SCAN supercell, relaxed in a fixed cell", "program": "dft", "known_error": "In 25 pure metals the vacancy's energy was 0.3 eV from the measured one on average and up to 1.1 eV off, and five vacancies other than O's in compounds with a gap were 0.2 to 1.1 eV too low; no alloy or metallic compound was checked, and of magnetic compounds only two oxides, whose O vacancies were 0.3 and 0.9 eV too high."}, "notes": ["It is in a supercell of 80 atoms that repeats every 11.6 Å.", "In the compound the chemical potential of Zr is at most its element's, and wherever it is lower, the vacancy costs less by as much.", "Only the neutral defect was calculated, though in a crystal with a gap a charged one may cost less.", "The remaining notes are on the crystal's structure and ground state.", "The gap in r²SCAN is typically 20 to 30% too narrow, by our tests."], "caution": "Some of these results are doubtful; see the notes after them.", "structure": {"cell": {"a": 5.839, "b": 8.209, "c": 5.794}, "sites": [["Sr", "4c", 0.0303, 0.25, 0.4933], ["Zr", "4a", 0, 0, 0], ["O", "4c", 0.4814, 0.25, 0.5744], ["O", "8d", 0.2147, 0.5393, 0.7145]], "relaxed_in": "r²SCAN", "starting_structure": "a measured one from the Crystallography Open Database"}, "values": {"formation_energy_with_its_atom_put_in_its_element_eV": 16.13, "element_as": "ω-Zr (space group P6/mmm, lower in r²SCAN than its usual form)", "change_of_net_moment_muB": 0.0}, "ground_state": {"method": "r²SCAN", "program": "dft", "energy_above_hull_meV_per_atom": 0, "magnetic_order": "none"}, "notes_on_the_results": {"notes": ["With no atom moved, it would take 20.52 eV in a run without spin, and perhaps far less with spin.", "Relaxing moves the nearest atoms: 6 O by between 0.90 Å inwards and 0.21 Å outwards. That counts only the distance from the site, and the whole move is up to 1.84 Å. The distances that shorten by 0.4 Å or more, to under 3.6 Å, are 1 O–Sr from 3.24 to 2.63 Å, 2 O–O from 2.98 to 1.45 Å, 1 O–Sr from 3.45 to 2.93 Å, 1 O–Sr from 4.77 to 3.15 Å, 2 O–Sr from 5.05 to 3.53 Å, 1 O–Zr from 4.27 to 3.42 Å and 4 more, which may include new bonds.", "The crystal's gap in r²SCAN is 4.29 eV, and the vacancy leaves 2.0 electrons in it, about 0.6 eV above the valence band. Its empty levels lie down to about 0.3 eV under the conduction band, and further filled levels lie up to about 0.3 eV above the valence band.", "A learned potential (PET-OMat) gave DFT its first guess. It also pushed the atoms around this vacancy to look for other minima, and the lowest that it reached in that way led DFT to the form that counts. Such a search can miss a still lower one. Six further starting structures for DFT had a new bond or two between the vacancy's anions. Those gave no clearly lower form. Also relaxed: the same site from a starting structure with bonded anions, 0.13 eV higher (its largest move is O's 1.76 Å, its shortest new contact is O–O at 1.45 Å and its highest filled level lies about 0.8 eV above the valence band); the same site from a starting structure with bonded anions, 0.20 eV higher (its largest move is O's 1.82 Å, its shortest new contact is O–O at 1.45 Å and its highest filled level lies about 0.7 eV above the valence band); the same site from a starting structure with bonded anions, 0.37 eV higher (its largest move is O's 1.88 Å, its shortest new contact is O–O at 1.45 Å and its highest filled level lies about 0.8 eV above the valence band); the same site from a starting structure with bonded anions, 0.97 eV higher; the same site from the undistorted crystal, 1.72 eV higher; the same site from a starting structure with bonded anions, 1.77 eV higher."]}, "run_times": {"this_property": ["The learned potential PET-OMat, relaxations of a supercell with a vacancy (79 atoms, 1 defect position): 74 s on 16 vCPUs (Intel Xeon).", "r²SCAN relaxation in a fixed cell, 10 runs (8 k-points): from 43 s (79 atoms, 6 steps) to 2.2 min (79 atoms, 18 steps) on 16 vCPUs (AMD EPYC), summing to 16 min.", "r²SCAN single point, 20 runs (79 atoms): from 24 s (8 k-points) to 64 s (8 k-points, spin-polarised) on 16 vCPUs (AMD EPYC), summing to 16 min.", "r²SCAN single point, 2 runs (20 atoms): 9 s (32 k-points) and 13 s (64 k-points) on 4 vCPUs (AMD EPYC).", "Together these used 8.9 vCPU-hours.", "Its runs, timed or not, include those on the perfect crystal, but not any shared ones behind its element's energy."]}}